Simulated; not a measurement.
{"material": "amorphous Si₂Ta₂O₉ on Si", "family": "amorphous insulators on silicon, germanium and other cubic channels", "design": {"channel": "Si", "host": "Ta", "guest": "Si", "share": 0.5, "nitrogen": 0}, "what": "one periodic stack of amorphous Si₂Ta₂O₉ and Si(001), with two interfaces", "formula": "Ta18O97Si106", "method": "A stack is periodic, with two abrupt interfaces on Si(001), and has no native oxide, interlayer, hydrogen or fixed charge. The insulator has just enough extra anions to take the electrons of the faces' cut bonds. The insulator was melted and quenched between the faces by the learned potential PET-MAD, with every mass set to 25 u, under restraints that keep the channel whole, its back bonds free of anions, the anions apart and the film unpolarised. Then r²SCAN relaxed it for up to about eight steps at one k-point, with the channel's inner planes held, and lined up the two sides by the potentials at their atoms. The insulator's edges are medians over 6 cells of the glass alone, which PET-MAD quenched and r²SCAN relaxed. They are from PBE0 with 1/ε∞ of exact exchange, in one snapshot of PET-MAD's zero-point and 300 K vibrations. The channel's edges are HSE06's at r²SCAN's lattice, with the valence edge raised as spin–orbit coupling raises r²SCAN's. The code is our DFT code, but for the channel's lattice and spin–orbit shift and the glass's ε∞, which are VASP's.", "check_against_measurements": {"summary": "This method failed its check, against internal photoemission from one group on 12 channels and photoemission from seven groups on silicon. Between channels, a change in the insulator's conduction edge over the channel's valence edge was 0.68 eV off (root mean square), where 0.5 was allowed and predicting no change gives 0.70. A change of insulator was 0.69 eV off for electrons, against 0.64, and 0.87 for holes, against 0.92. Without silica, both were about twice as far off as predicting no change. Against internal photoemission, the conduction edges of insulators other than silica lay 0.5 eV too low on silicon, on average, and 0.5 eV too high on germanium. Barriers for holes were 0.7 eV too high on average, and Al₂O₃'s and HfO₂'s on silicon 0.9 to 2.3 eV too high. Nine of the alloy channels weren't compared, SiGe among them. The channel's gap, which the barrier for electrons subtracts, is unchecked, as are the density, the permittivity and the bonds.", "properties": {}}, "caveats": ["The potential feels no long-range field, and it sets where the ions near the interface end up, and so the interface's dipole. Melting eight pairs again in r²SCAN moved their mean barriers by up to 0.7 eV, and the standard errors leave that out.", "A stack has a gap if r²SCAN gives it over 0.3 eV at its one k-point. The others are averaged in, and the mean is unsound if they are the majority.", "By our own rule, a cell is partly crystallised if its cations' strongest Bragg peak is over half a perfect crystal's. Glassy ones have 0.15 to 0.4 of it, and some lie between.", "The hybrid's gaps of these glasses can miss those of real films by about 2 eV either way. Silica's is 9.9 eV against a measured 8.9 (Afanas'ev and Stesmans, 2000)."], "against_photoemission": "This very pair wasn't compared. In the check's Si₀.₆Hf₀.₄O₂ on Si, the insulator's conduction edge over the channel's valence edge is 0.28 eV above one group's measured value, and the barrier for holes is 1.22 eV above one group's measured value. In the check's SiO₂ on Si, the insulator's conduction edge over the channel's valence edge is 0.11 eV below the median of 3 series of measurements (whose values span 0.2 eV), and the barrier for holes is 1.13 eV above the median of 5 series of measurements (whose values span 0.5 eV). In the check's Ta₂O₅ on Si, the barrier for holes is 0.53 eV above one group's measured value. This design may miss by another amount.", "this_stack": {"electron_barrier_ev": 0.859, "hole_barrier_ev": 4.781, "r2scan_gap_at_one_k_point_ev": 0.583}, "mean_of_all_stacks": {"electron_barrier_ev": 0.954, "hole_barrier_ev": 4.686, "percent_with_a_gap": 60.0}, "partly_crystallised": false, "strongest_bragg_peak_of_the_cations": 0.201, "mean_atom_of_the_channel_faces": {"bonds_to_insulator_anions": 2.0, "bonds_to_insulator_cations": 0.0, "bonds_along_the_face": 0.0, "share_with_under_four_bonds": 0.0}, "largest_force_left_ev_angstrom": 0.436, "quench_ps": 13.8, "structure_from_learned_potential": {"lattice_angstrom": [[10.88, 0.0, 0.0], [0.0, 10.88, 0.0], [0.0, 0.0, 34.436]], "sites_fractional": [["Si", 0.0086, 0.04, 0.3927], ["Si", 0.2343, 0.2234, 0.401], ["Si", 0.96, 0.4643, 0.3978], ["Si", 0.263, 0.7785, 0.4003], ["Si", 0.4843, 0.9702, 0.397], ["Si", 0.7665, 0.2581, 0.3826], ["Si", 0.519, 0.5244, 0.396], ["Si", 0.7162, 0.7391, 0.3961], ["Si", 0.127, 0.3747, 0.3611], ["Si", 0.3768, 0.1223, 0.3594], ["Si", 0.1181, 0.8796, 0.3596], ["Si", 0.3695, 0.631, 0.3591], ["Si", 0.6197, 0.3828, 0.3536], ["Si", 0.8857, 0.1314, 0.3454], ["Si", 0.6174, 0.8712, 0.3527], ["Si", 0.8687, 0.6254, 0.3599], ["Si", 0.0136, 0.2618, 0.3135], ["Si", 0.2492, 0.9993, 0.3181], ["Si", 0.998, 0.7492, 0.3191], ["Si", 0.2485, 0.501, 0.3192], ["Si", 0.4965, 0.2486, 0.3172], ["Si", 0.7486, 0.9975, 0.3148], ["Si", 0.4932, 0.746, 0.3152], ["Si", 0.7512, 0.5039, 0.3159], ["Si", 0.125, 0.125, 0.2764], ["Si", 0.375, 0.375, 0.2764], ["Si", 0.125, 0.625, 0.2764], ["Si", 0.375, 0.875, 0.2764], ["Si", 0.625, 0.125, 0.2764], ["Si", 0.875, 0.375, 0.2764], ["Si", 0.625, 0.625, 0.2764], ["Si", 0.875, 0.875, 0.2764], ["Si", 0.0, 0.0, 0.237], ["Si", 0.25, 0.25, 0.237], ["Si", 0.0, 0.5, 0.237], ["Si", 0.25, 0.75, 0.237], ["Si", 0.5, 0.0, 0.237], ["Si", 0.75, 0.25, 0.237], ["Si", 0.5, 0.5, 0.237], ["Si", 0.75, 0.75, 0.237], ["Si", 0.125, 0.375, 0.1975], ["Si", 0.375, 0.125, 0.1975], ["Si", 0.125, 0.875, 0.1975], ["Si", 0.375, 0.625, 0.1975], ["Si", 0.625, 0.375, 0.1975], ["Si", 0.875, 0.125, 0.1975], ["Si", 0.625, 0.875, 0.1975], ["Si", 0.875, 0.625, 0.1975], ["Si", 0.0, 0.25, 0.158], ["Si", 0.25, 0.0, 0.158], ["Si", 0.0, 0.75, 0.158], ["Si", 0.25, 0.5, 0.158], ["Si", 0.5, 0.25, 0.158], ["Si", 0.75, 0.0, 0.158], ["Si", 0.5, 0.75, 0.158], ["Si", 0.75, 0.5, 0.158], ["Si", 0.125, 0.125, 0.1185], ["Si", 0.375, 0.375, 0.1185], ["Si", 0.125, 0.625, 0.1185], ["Si", 0.375, 0.875, 0.1185], ["Si", 0.625, 0.125, 0.1185], ["Si", 0.875, 0.375, 0.1185], ["Si", 0.625, 0.625, 0.1185], ["Si", 0.875, 0.875, 0.1185], ["Si", 0.9947, 0.0066, 0.0777], ["Si", 0.2467, 0.2528, 0.0767], ["Si", 0.9987, 0.5019, 0.0775], ["Si", 0.2412, 0.7569, 0.0799], ["Si", 0.5005, 0.0025, 0.0776], ["Si", 0.75, 0.2458, 0.0789], ["Si", 0.4963, 0.5071, 0.0818], ["Si", 0.7439, 0.7518, 0.0787], ["Si", 0.1197, 0.3779, 0.0351], ["Si", 0.3782, 0.1299, 0.0374], ["Si", 0.1204, 0.883, 0.0388], ["Si", 0.3712, 0.6327, 0.0439], ["Si", 0.6202, 0.3792, 0.0457], ["Si", 0.8655, 0.1216, 0.0347], ["Si", 0.6179, 0.8702, 0.0372], ["Si", 0.8684, 0.6295, 0.0393], ["Si", 0.9644, 0.2757, 0.9969], ["Si", 0.2652, 0.9904, 0.9997], ["Si", 0.9783, 0.7704, 0.0012], ["Si", 0.2756, 0.4935, 0.003], ["Si", 0.4846, 0.2862, 0.0026], ["Si", 0.759, 0.9664, 0.996], ["Si", 0.4607, 0.7719, 0.9999], ["Si", 0.7542, 0.4815, 0.0045], ["O", 0.6485, 0.5276, 0.7876], ["O", 0.2077, 0.7391, 0.4429], ["O", 0.8777, 0.3709, 0.5012], ["O", 0.8719, 0.8691, 0.9879], ["O", 0.9522, 0.7884, 0.5583], ["O", 0.9771, 0.3435, 0.8755], ["O", 0.0245, 0.9389, 0.7535], ["O", 0.126, 0.8467, 0.85], ["O", 0.9194, 0.0259, 0.6799], ["O", 0.1877, 0.9533, 0.6844], ["O", 0.992, 0.7521, 0.6882], ["O", 0.8582, 0.3543, 0.4058], ["Ta", 0.9649, 0.8633, 0.8741], ["O", 0.3724, 0.6108, 0.5677], ["O", 0.2359, 0.7955, 0.5203], ["O", 0.6372, 0.9328, 0.8753], ["O", 0.399, 0.1515, 0.803], ["Ta", 0.8641, 0.8127, 0.5113], ["O", 0.2797, 0.999, 0.8887], ["O", 0.664, 0.6233, 0.6674], ["Si", 0.929, 0.334, 0.8317], ["O", 0.8009, 0.9623, 0.4962], ["O", 0.2563, 0.764, 0.9103], ["Ta", 0.5258, 0.5393, 0.6859], ["O", 0.8268, 0.8196, 0.8393], ["O", 0.1809, 0.0488, 0.8023], ["O", 0.6816, 0.5012, 0.9633], ["Si", 0.2559, 0.8597, 0.8724], ["Ta", 0.7493, 0.9838, 0.6722], ["Ta", 0.6528, 0.9118, 0.5854], ["O", 0.7131, 0.811, 0.5475], ["Ta", 0.7184, 0.3032, 0.5062], ["Ta", 0.9501, 0.5318, 0.4963], ["O", 0.3741, 0.963, 0.755], ["O", 0.7425, 0.1332, 0.8954], ["Si", 0.6974, 0.2491, 0.8703], ["O", 0.9879, 0.5076, 0.4423], ["O", 0.4207, 0.6574, 0.661], ["O", 0.4934, 0.6749, 0.8784], ["O", 0.6219, 0.2001, 0.7732], ["O", 0.5662, 0.2348, 0.8486], ["Ta", 0.3392, 0.0185, 0.7043], ["O", 0.4993, 0.3922, 0.6594], ["O", 0.4531, 0.4521, 0.4307], ["O", 0.5658, 0.0378, 0.5588], ["O", 0.6834, 0.0006, 0.9558], ["O", 0.5967, 0.3994, 0.4873], ["Si", 0.7223, 0.9929, 0.9098], ["O", 0.8582, 0.1119, 0.7665], ["O", 0.3733, 0.3832, 0.9931], ["Si", 0.7748, 0.3698, 0.6923], ["O", 0.5665, 0.2783, 0.9622], ["O", 0.0483, 0.6982, 0.9666], ["Ta", 0.0295, 0.9117, 0.7017], ["Si", 0.4274, 0.7935, 0.6417], ["O", 0.7095, 0.1475, 0.4083], ["O", 0.0766, 0.4498, 0.9308], ["O", 0.9091, 0.0194, 0.4273], ["O", 0.454, 0.2225, 0.5182], ["O", 0.2547, 0.1415, 0.7366], ["O", 0.263, 0.5766, 0.9632], ["Ta", 0.7975, 0.4846, 0.7631], ["O", 0.6635, 0.2583, 0.5562], ["Si", 0.7133, 0.083, 0.7661], ["O", 0.8522, 0.3451, 0.7324], ["Si", 0.6909, 0.8796, 0.8337], ["O", 0.6865, 0.0361, 0.7213], ["O", 0.8448, 0.6139, 0.7327], ["O", 0.4831, 0.7011, 0.9591], ["O", 0.861, 0.3825, 0.9946], ["O", 0.0189, 0.8276, 0.484], ["O", 0.7145, 0.1612, 0.4801], ["Si", 0.0527, 0.3104, 0.9148], ["O", 0.6108, 0.0548, 0.6425], ["O", 0.7525, 0.8335, 0.4312], ["O", 0.8872, 0.6675, 0.6216], ["Si", 0.1737, 0.0632, 0.9154], ["O", 0.6874, 0.9859, 0.8004], ["Si", 0.5162, 0.2412, 0.8045], ["Ta", 0.2577, 0.7189, 0.5707], ["O", 0.1139, 0.646, 0.5922], ["O", 0.2137, 0.0583, 0.9612], ["O", 0.1198, 0.1278, 0.4095], ["O", 0.4753, 0.2202, 0.5989], ["O", 0.3, 0.2577, 0.442], ["O", 0.2568, 0.5495, 0.8904], ["O", 0.853, 0.4719, 0.6681], ["Ta", 0.4131, 0.349, 0.4758], ["O", 0.1589, 0.2099, 0.9039], ["O", 0.0017, 0.6939, 0.8912], ["O", 0.5643, 0.9906, 0.4367], ["O", 0.4609, 0.5475, 0.7366], ["O", 0.6911, 0.363, 0.9005], ["O", 0.8402, 0.9055, 0.9108], ["Ta", 0.122, 0.6172, 0.9219], ["O", 0.6208, 0.6288, 0.41], ["O", 0.9852, 0.2409, 0.9512], ["O", 0.4265, 0.6132, 0.8079], ["O", 0.8315, 0.6543, 0.4887], ["Si", 0.5298, 0.1839, 0.5559], ["O", 0.3176, 0.4447, 0.5012], ["Ta", 0.8384, 0.65, 0.6739], ["O", 0.4664, 0.3759, 0.7924], ["Si", 0.3004, 0.0798, 0.7777], ["O", 0.9473, 0.0182, 0.8394], ["O", 0.7143, 0.2595, 0.6668], ["O", 0.6629, 0.4431, 0.7152], ["Si", 0.6075, 0.4003, 0.9371], ["O", 0.0533, 0.9801, 0.9093], ["O", 0.365, 0.8831, 0.9894], ["Si", 0.1464, 0.7479, 0.4855], ["Ta", 0.7403, 0.0137, 0.4448], ["O", 0.3717, 0.8779, 0.4094], ["O", 0.1044, 0.6114, 0.5013], ["O", 0.7903, 0.9481, 0.6145], ["Si", 0.499, 0.5157, 0.7816], ["O", 0.9303, 0.5479, 0.5533], ["O", 0.0211, 0.248, 0.8068], ["O", 0.9054, 0.4596, 0.8058], ["O", 0.792, 0.2765, 0.835], ["Si", 0.9688, 0.6582, 0.5823], ["Ta", 0.5442, 0.2192, 0.6489], ["Ta", 0.007, 0.0776, 0.7952], ["O", 0.4273, 0.1549, 0.6823], ["O", 0.3616, 0.8289, 0.8404], ["Si", 0.4673, 0.7271, 0.8352], ["O", 0.4821, 0.4638, 0.9223], ["O", 0.593, 0.7803, 0.8176], ["Ta", 0.3961, 0.6119, 0.9183], ["O", 0.4287, 0.8954, 0.676], ["O", 0.5517, 0.8103, 0.6155], ["O", 0.7614, 0.8219, 0.683], ["O", 0.3136, 0.821, 0.6124]]}, "structure_after_r2scan": {"lattice_angstrom": [[10.88, 0.0, 0.0], [0.0, 10.88, 0.0], [0.0, 0.0, 34.436]], "sites_fractional": [["Si", 0.0107, 0.0349, 0.3901], ["Si", 0.2341, 0.2157, 0.3991], ["Si", 0.9715, 0.4617, 0.3971], ["Si", 0.2689, 0.774, 0.398], ["Si", 0.4875, 0.9641, 0.3956], ["Si", 0.7731, 0.2611, 0.3829], ["Si", 0.5215, 0.5244, 0.3953], ["Si", 0.7242, 0.7317, 0.401], ["Si", 0.1324, 0.3714, 0.3603], ["Si", 0.3796, 0.1181, 0.359], ["Si", 0.122, 0.8762, 0.3588], ["Si", 0.3747, 0.6299, 0.3578], ["Si", 0.6225, 0.3814, 0.3545], ["Si", 0.8873, 0.1324, 0.3448], ["Si", 0.6285, 0.8666, 0.3551], ["Si", 0.874, 0.6238, 0.3618], ["Si", 0.0149, 0.2627, 0.3129], ["Si", 0.2504, 0.9984, 0.3174], ["Si", 0.9983, 0.7482, 0.3188], ["Si", 0.2508, 0.5009, 0.3183], ["Si", 0.4977, 0.2489, 0.3172], ["Si", 0.7497, 0.9977, 0.315], ["Si", 0.4988, 0.7481, 0.3154], ["Si", 0.7525, 0.5046, 0.3166], ["Si", 0.125, 0.125, 0.2764], ["Si", 0.375, 0.375, 0.2764], ["Si", 0.125, 0.625, 0.2764], ["Si", 0.375, 0.875, 0.2764], ["Si", 0.625, 0.125, 0.2764], ["Si", 0.875, 0.375, 0.2764], ["Si", 0.625, 0.625, 0.2764], ["Si", 0.875, 0.875, 0.2764], ["Si", 0.0, 0.0, 0.237], ["Si", 0.25, 0.25, 0.237], ["Si", 0.0, 0.5, 0.237], ["Si", 0.25, 0.75, 0.237], ["Si", 0.5, 0.0, 0.237], ["Si", 0.75, 0.25, 0.237], ["Si", 0.5, 0.5, 0.237], ["Si", 0.75, 0.75, 0.237], ["Si", 0.125, 0.375, 0.1975], ["Si", 0.375, 0.125, 0.1975], ["Si", 0.125, 0.875, 0.1975], ["Si", 0.375, 0.625, 0.1975], ["Si", 0.625, 0.375, 0.1975], ["Si", 0.875, 0.125, 0.1975], ["Si", 0.625, 0.875, 0.1975], ["Si", 0.875, 0.625, 0.1975], ["Si", 0.0, 0.25, 0.158], ["Si", 0.25, 0.0, 0.158], ["Si", 0.0, 0.75, 0.158], ["Si", 0.25, 0.5, 0.158], ["Si", 0.5, 0.25, 0.158], ["Si", 0.75, 0.0, 0.158], ["Si", 0.5, 0.75, 0.158], ["Si", 0.75, 0.5, 0.158], ["Si", 0.125, 0.125, 0.1185], ["Si", 0.375, 0.375, 0.1185], ["Si", 0.125, 0.625, 0.1185], ["Si", 0.375, 0.875, 0.1185], ["Si", 0.625, 0.125, 0.1185], ["Si", 0.875, 0.375, 0.1185], ["Si", 0.625, 0.625, 0.1185], ["Si", 0.875, 0.875, 0.1185], ["Si", 0.9967, 0.0037, 0.0772], ["Si", 0.2488, 0.2506, 0.0768], ["Si", 0.9997, 0.4996, 0.0774], ["Si", 0.2436, 0.7546, 0.0799], ["Si", 0.5022, 0.9998, 0.0775], ["Si", 0.7528, 0.243, 0.0788], ["Si", 0.4991, 0.5044, 0.0817], ["Si", 0.7466, 0.7493, 0.0785], ["Si", 0.1216, 0.3744, 0.0351], ["Si", 0.3786, 0.1257, 0.0372], ["Si", 0.1227, 0.8788, 0.0383], ["Si", 0.3729, 0.629, 0.0439], ["Si", 0.6234, 0.3762, 0.0454], ["Si", 0.8668, 0.1173, 0.0337], ["Si", 0.6203, 0.8669, 0.0366], ["Si", 0.8694, 0.6251, 0.0386], ["Si", 0.968, 0.271, 0.9969], ["Si", 0.2687, 0.9836, 0.9993], ["Si", 0.9819, 0.7644, 0.001], ["Si", 0.2788, 0.4886, 0.0035], ["Si", 0.487, 0.2816, 0.0033], ["Si", 0.7639, 0.9598, 0.9952], ["Si", 0.4635, 0.7662, 0.0001], ["Si", 0.7575, 0.475, 0.0034], ["O", 0.661, 0.5168, 0.7845], ["O", 0.2142, 0.7227, 0.4396], ["O", 0.8866, 0.3555, 0.4977], ["O", 0.8767, 0.8631, 0.9863], ["O", 0.9351, 0.7645, 0.5483], ["O", 0.9819, 0.3281, 0.8743], ["O", 0.0167, 0.9295, 0.7453], ["O", 0.1365, 0.8386, 0.8476], ["O", 0.9254, 0.049, 0.6731], ["O", 0.1681, 0.9585, 0.6784], ["O", 0.0165, 0.7298, 0.6832], ["O", 0.8659, 0.356, 0.4061], ["Ta", 0.9743, 0.8531, 0.8713], ["O", 0.3602, 0.5897, 0.5626], ["O", 0.2396, 0.7959, 0.515], ["O", 0.6457, 0.9207, 0.8729], ["O", 0.4018, 0.1402, 0.7966], ["Ta", 0.8569, 0.7991, 0.4989], ["O", 0.2882, 0.9906, 0.8869], ["O", 0.6829, 0.6425, 0.6726], ["Si", 0.9343, 0.3209, 0.8304], ["O", 0.8197, 0.9645, 0.4945], ["O", 0.2627, 0.7567, 0.9091], ["Ta", 0.5431, 0.5458, 0.6841], ["O", 0.8347, 0.8074, 0.8369], ["O", 0.1848, 0.0335, 0.7942], ["O", 0.6852, 0.4901, 0.9616], ["Si", 0.2649, 0.8503, 0.8711], ["Ta", 0.7631, 0.9963, 0.6667], ["Ta", 0.6547, 0.9013, 0.5773], ["O", 0.7041, 0.8041, 0.5373], ["Ta", 0.7231, 0.3003, 0.5037], ["Ta", 0.9639, 0.5139, 0.4949], ["O", 0.3688, 0.9587, 0.7443], ["O", 0.7463, 0.1215, 0.8925], ["Si", 0.6983, 0.237, 0.8679], ["O", 0.0129, 0.4999, 0.4414], ["O", 0.4365, 0.6583, 0.6574], ["O", 0.5019, 0.6613, 0.8778], ["O", 0.6255, 0.1842, 0.7691], ["O", 0.5703, 0.2176, 0.8444], ["Ta", 0.3233, 0.0198, 0.695], ["O", 0.5198, 0.3999, 0.6563], ["O", 0.4491, 0.4545, 0.4296], ["O", 0.5719, 0.038, 0.5559], ["O", 0.6909, 0.9885, 0.9536], ["O", 0.6021, 0.3923, 0.4829], ["Si", 0.7296, 0.9814, 0.9078], ["O", 0.8605, 0.105, 0.7629], ["O", 0.3775, 0.3798, 0.9928], ["Si", 0.7853, 0.3643, 0.6891], ["O", 0.5679, 0.2689, 0.9625], ["O", 0.0516, 0.6917, 0.9658], ["Ta", 0.0104, 0.9015, 0.694], ["Si", 0.425, 0.7889, 0.6344], ["O", 0.7176, 0.1558, 0.4115], ["O", 0.0804, 0.4425, 0.9283], ["O", 0.9057, 0.0027, 0.4227], ["O", 0.4598, 0.22, 0.5154], ["O", 0.2552, 0.1443, 0.7309], ["O", 0.2663, 0.5698, 0.9628], ["Ta", 0.8123, 0.4761, 0.7604], ["O", 0.6686, 0.261, 0.5545], ["Si", 0.7176, 0.0678, 0.7624], ["O", 0.8647, 0.3386, 0.7289], ["Si", 0.699, 0.867, 0.8314], ["O", 0.693, 0.0227, 0.7172], ["O", 0.8651, 0.6047, 0.7308], ["O", 0.4864, 0.6941, 0.959], ["O", 0.8663, 0.3792, 0.9925], ["O", 0.0188, 0.8088, 0.4768], ["O", 0.7106, 0.1504, 0.4822], ["Si", 0.0585, 0.3008, 0.9141], ["O", 0.6178, 0.0635, 0.6404], ["O", 0.7612, 0.8128, 0.4413], ["O", 0.8828, 0.6605, 0.6169], ["Si", 0.1815, 0.0547, 0.9138], ["O", 0.6945, 0.9699, 0.7967], ["Si", 0.5209, 0.2275, 0.8003], ["Ta", 0.2495, 0.7022, 0.5632], ["O", 0.1054, 0.6463, 0.5892], ["O", 0.2179, 0.0468, 0.9596], ["O", 0.1173, 0.1237, 0.4095], ["O", 0.4791, 0.2219, 0.5957], ["O", 0.3031, 0.2495, 0.44], ["O", 0.2629, 0.5432, 0.89], ["O", 0.8638, 0.4658, 0.6643], ["Ta", 0.4136, 0.3448, 0.4727], ["O", 0.166, 0.2019, 0.9031], ["O", 0.0102, 0.6867, 0.8894], ["O", 0.5728, 0.9825, 0.4351], ["O", 0.4748, 0.5439, 0.7342], ["O", 0.6859, 0.3487, 0.8984], ["O", 0.8502, 0.8982, 0.9077], ["Ta", 0.1275, 0.6101, 0.9217], ["O", 0.6215, 0.6262, 0.4125], ["O", 0.9928, 0.234, 0.9511], ["O", 0.4379, 0.599, 0.8066], ["O", 0.8382, 0.6222, 0.4854], ["Si", 0.5368, 0.1845, 0.5529], ["O", 0.3153, 0.4346, 0.4991], ["Ta", 0.8616, 0.6429, 0.6711], ["O", 0.4769, 0.3647, 0.7882], ["Si", 0.3031, 0.0728, 0.77], ["O", 0.9551, 0.0027, 0.8336], ["O", 0.7213, 0.253, 0.6655], ["O", 0.6782, 0.4425, 0.7124], ["Si", 0.6092, 0.3882, 0.9366], ["O", 0.0605, 0.9736, 0.9054], ["O", 0.3688, 0.8771, 0.9882], ["Si", 0.1507, 0.7369, 0.4816], ["Ta", 0.7439, 0.0162, 0.4447], ["O", 0.3751, 0.874, 0.4099], ["O", 0.1156, 0.6066, 0.5039], ["O", 0.7849, 0.9373, 0.6099], ["Si", 0.5116, 0.5057, 0.7792], ["O", 0.9346, 0.5239, 0.552], ["O", 0.0252, 0.2338, 0.8051], ["O", 0.9164, 0.4462, 0.8039], ["O", 0.7953, 0.2681, 0.8334], ["Si", 0.962, 0.6469, 0.5766], ["Ta", 0.5445, 0.2222, 0.6455], ["Ta", 0.0112, 0.0667, 0.7899], ["O", 0.4151, 0.1576, 0.6737], ["O", 0.371, 0.8157, 0.8393], ["Si", 0.4765, 0.713, 0.8347], ["O", 0.4839, 0.4529, 0.9219], ["O", 0.6012, 0.7661, 0.8163], ["Ta", 0.4022, 0.6027, 0.9185], ["O", 0.4142, 0.8986, 0.6664], ["O", 0.5493, 0.8087, 0.6086], ["O", 0.8174, 0.8379, 0.6812], ["O", 0.311, 0.8031, 0.6047]]}, "definitions": "The barrier for holes is the channel's valence edge less the insulator's, and that for electrons is the insulator's conduction edge less the channel's. By our own rule, the glass's valence edge passes over one filled level for every 20 anions, which in oxides usually puts it 0.2 to 0.7 eV under the highest, and with nitrogen can put it further. Its conduction edge passes over up to as many empty levels that are spread over fewer than ten atoms.", "run_times": ["r²SCAN and HSE06 on the channel's crystal in our DFT code (8 atoms): 26 s on 16 vCPUs (Intel Xeon).", "melt, quench and vibrations of the glass with PET-MAD, 6 runs (104 atoms): 1,718 to 2,191 s each on 4 vCPUs (AMD EPYC).", "r²SCAN relaxation of the glass in our DFT code, 6 runs (104 atoms): 182 to 539 s each on 16 vCPUs (AMD EPYC, Intel Xeon).", "levels of the glass in our DFT code, once with HSE06 and twice with dielectric-dependent PBE0, 6 runs (104 atoms): 229 to 577 s each on 16 vCPUs (AMD EPYC, Intel Xeon).", "melt and quench of the insulator on the channel with PET-MAD, 10 runs (221 atoms): 618 to 1,160 s each on 16 vCPUs (AMD EPYC, Intel Xeon).", "r²SCAN relaxation of the stack in our DFT code, 10 runs (221 atoms): 90 to 298 s each on 16 vCPUs (AMD EPYC, Intel Xeon)."]}